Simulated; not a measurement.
{"formula": "CaFeInO4", "space_group": "Cmcm", "property": "altermagnetism and spin splitting", "method": {"name": "r²SCAN+U (U = 2.5 eV on Fe)", "program": "dft", "known_error": "Its classing of a given order agreed with a second analysis for all 137 antiferromagnets in our tests, so it is as sure as the calculated order and structure."}, "notes": ["These values belong to the calculated collinear order, which may well not be the real one, and another order would have others.", "In the calculated order, spins are opposed in half of the Fe–Fe pairs at 4.38 Å and in half at 4.94 Å. The real crystal's pattern can be another.", "The remaining notes are on the crystal's structure and ground state.", "In our tests on oxides, the gap in r²SCAN with a U missed measured ones by 0.5 eV on average, and was about as often too wide as too narrow.", "r²SCAN+U can choose the wrong magnetic order, or give one to a crystal that really has none."], "structure": {"cell": {"a": 6.122, "b": 9.593, "c": 6.683}, "sites": [["Ca", "4a", 0, 0, 0], ["Fe", "4c", 0, 0.3526, 0.25], ["In", "4c", 0, 0.6561, 0.25], ["O", "8f", 0, 0.2432, 0.0185], ["O", "8g", 0.2291, 0.4898, 0.25]], "relaxed_in": "r²SCAN+U (U = 2.5 eV on Fe)", "starting_structure": "a calculated one from the Alexandria database"}, "values": {"is_altermagnet": false, "largest_spin_moment_within_a_sphere_μB": 3.76}, "ground_state": {"method": "r²SCAN+U", "program": "dft", "energy_above_hull_meV_per_atom": 128, "magnetic_order": "antiferromagnetic"}, "notes_on_the_results": {"notes": ["It isn't an altermagnet, since a translation takes one spin's atoms to the other's, which makes the two spins' bands the same at every k-point. None of the orders that were searched is one."]}}